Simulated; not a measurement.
{"formula": "Sr2LaGaSe5", "space_group": "Cmc2_1", "property": "spin–orbit splittings at the band edges", "method": {"name": "r²SCAN with spin–orbit coupling", "program": "dft", "known_error": "In our tests on 11 semiconductors with no atom heavier than tellurium, r²SCAN's split-off energies were typically 5% under the measured ones (in Carrier and Wei, arXiv:cond-mat/0403409), while its gaps are usually too narrow, and its spin splittings have had only one test against measurement (Sakano et al., arXiv:1205.3005)."}, "notes": ["The bands, and so the gap, were made self-consistent with spin–orbit coupling, with no atom moved.", "The remaining notes are on the crystal's structure and ground state.", "The gap in r²SCAN+rVV10 is typically 20 to 30% too narrow, by our tests."], "caution": "Some of these results are doubtful; see the notes after them.", "values": {"r²SCAN_gap_without_the_coupling_eV": 1.48, "r²SCAN_gap_with_the_coupling_eV": 1.4, "valence_top_at": "Γ", "conduction_bottom_at": "Γ", "valence_spin_splitting_meV": 0, "valence_spin_splitting_coefficient_α_eV_Å": 0.14, "conduction_spin_splitting_meV": 0, "conduction_spin_splitting_coefficient_α_eV_Å": 0.16}, "structure": {"cell": {"a": 4.161, "b": 18.931, "c": 12.775}, "sites": [["Sr", "4a", 0, 0.1142, 0], ["Sr", "4a", 0, 0.1192, 0.3522], ["La", "4a", 0, 0.205, 0.6553], ["Ga", "4a", 0, 0.4447, 0.2569], ["Se", "4a", 0, 0.0381, 0.6506], ["Se", "4a", 0, 0.2962, 0.9948], ["Se", "4a", 0, 0.3224, 0.3229], ["Se", "4a", 0, 0.3576, 0.6741], ["Se", "4a", 0, 0.4963, 0.9186]], "relaxed_in": "r²SCAN+rVV10", "starting_structure": "a calculated one from the Alexandria database"}, "ground_state": {"method": "r²SCAN+rVV10", "program": "dft", "energy_above_hull_meV_per_atom": 48, "magnetic_order": "none"}, "notes_on_the_results": {"notes": ["Without the coupling, the valence edge at Γ has three levels within 185 meV. With it, the second pair of levels there lies 107 meV lower than the first, and the third 271 meV lower. The closest fit to one threefold level has a split-off energy of 170 meV. That doesn't count as a value, since without the coupling another level lies only 92 meV beyond them, and may be among those pairs.", "Without the coupling, the conduction edge isn't a threefold level that lies clear of the other bands, so it gets no split-off energy.", "Spins at the valence edge: the band's two branches lie within 1 meV of each other. Near Γ they part by 2αk, with a linear coefficient α of 0.14 eV Å along [0 1 0] and next to nothing across it. The spins keep mostly to one axis, along [1 0 0]. Their component along it makes up 100% of their squared length, with each direction of k weighted by its splitting squared. Rashba's pattern makes up 43% of the spins' squared length, with the same weights.", "Spins at the conduction edge: the band's two branches lie within 1 meV of each other. Near Γ they part by 2αk, with a linear coefficient α of 0.16 eV Å along [1 0 0] and next to nothing across it. The spins keep mostly to one axis, along [0 1 0]. Their component along it makes up 97% of their squared length, with each direction of k weighted by its splitting squared. Rashba's pattern makes up 66% of the spins' squared length, with the same weights."]}, "run_times": {"this_property": ["r²SCAN single point, 2 runs (18 atoms): 16 s (20 k-points) and 45 s (80 k-points) on 4 vCPUs (AMD EPYC).", "r²SCAN single point with band energies (18 atoms, 20 k-points, bands at 48 k-points): 26 s on 16 vCPUs (AMD EPYC).", "r²SCAN single point with band energies, 2 runs (18 atoms, 20 k-points): 27 s (bands at 4 k-points) and 35 s (bands at 8 k-points) on 4 vCPUs (AMD EPYC).", "r²SCAN+SOC single point with band energies (18 atoms, 20 k-points, with a search for the band edges over many further k-points): 2.8 min on 16 vCPUs (AMD EPYC).", "Together these used 60 vCPU-minutes."]}}